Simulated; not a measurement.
{"formula": "TiTaAl6", "space_group": "P4/mmm", "property": "plasma frequency and Fermi velocity", "method": {"name": "r²SCAN", "program": "The DFT code and BoltzTraP2 26.3.1", "known_error": "In our tests on 28 metals, its plasma frequencies missed the measured ones by 13% in the median and were mostly too high, most of all in the magnets Fe and FeSn, at 1.7 and 2.6 times the measured."}, "notes": ["BoltzTraP2 interpolated the bands from 165 irreducible k-points. The sums over the Fermi surface are at 300 K, without spin–orbit coupling. The plasma frequency is Drude's, unscreened. All electrons are taken to have one mean free path λ, which isn't calculated. Correlations that make electrons heavier are left out."], "structure": {"cell": {"a": 3.825, "c": 8.557}, "sites": [["Ti", "1a", 0, 0, 0], ["Ta", "1d", 0.5, 0.5, 0.5], ["Al", "1b", 0, 0, 0.5], ["Al", "1c", 0.5, 0.5, 0], ["Al", "4i", 0, 0.5, 0.2491]], "relaxed_in": "r²SCAN", "starting_structure": "a calculated one from the Materials Project"}, "values": {"plasma_frequency_eV": 2.86, "rms_fermi_velocity_1e5_m_per_s": 4.47, "resistivity_times_mean_free_path_1e-16_ohm_m2": 28.5, "lowest_plasma_frequency_eV": 2.57, "highest_plasma_frequency_eV": 2.99, "resistivity_times_mean_free_path_along_best_axis_1e-16_ohm_m2": 26.4, "resistivity_times_mean_free_path_along_worst_axis_1e-16_ohm_m2": 33.9}, "ground_state": {"method": "r²SCAN", "program": "dft", "energy_above_hull_meV_per_atom": 2, "magnetic_order": "none"}, "notes_on_the_results": {"notes": ["The plasma frequency is 2.99 eV in the ab plane and 2.57 along c, with a root mean square of 2.86. On their own k-mesh, these sums have 0.24 states per eV and atom at the Fermi level.", "The resistivity times λ is 26.4 × 10⁻¹⁶ Ω m² in the ab plane and 33.9 along c, with a harmonic mean of 28.5."]}, "run_times": {"this_property": ["r²SCAN single point with band energies, 2 runs (8 atoms, 384 k-points): 11 s (bands at 72 k-points) and 11 s (bands at 165 k-points) on 4 vCPUs (AMD EPYC).", "r²SCAN single point with band energies (8 atoms, 384 k-points, bands at 320 k-points): 7 s on 16 vCPUs (AMD EPYC).", "BoltzTraP2, band interpolation and Boltzmann transport, 2 runs (8 atoms, 4 bands): 3 s (165 irreducible k-points) and 4 s (72 irreducible k-points) on 4 vCPUs (AMD EPYC).", "Together these used 3.8 vCPU-minutes."]}}